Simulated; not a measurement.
{"formula": "Ca2MgAs2", "space_group": "Cmc2_1", "property": "band gap", "method": {"name": "HSE06, without phonons or spin–orbit coupling, but for the values that name the coupling", "program": "dft", "known_error": "In our tests on 150 semiconductors to which it gave 1 to 4 eV, HSE06 missed the measured gap by 0.3 eV on average, and was up to about 1 eV too narrow in ionic ones."}, "notes": ["HSE06's band edges were sought on its k-mesh, at points where the ground state's bands lie at or near their edges, and where its own levels pointed to a narrower gap. So a place that symmetry doesn't fix is usually taken from those bands, and is only rough.", "In our tests on 16 gaps under 4 eV, HSE06 with the coupling was 0.2 eV narrower than measured on average, and it can be 1 eV narrower in an ionic crystal.", "Coordinates of k are in the reciprocal axes of the conventional cell."], "values": {"band_gap_eV": 1.9, "gap_type": "indirect", "valence_top_at": "Γ", "conduction_bottom_at": "zone-boundary point k = (0, 1, 0)", "least_direct_gap_eV": 2.17, "least_direct_gap_at": "near k = (0, 0.75, 0)", "band_gap_with_spin_orbit_eV": 1.82}, "structure": {"cell": {"a": 4.284, "b": 16.198, "c": 7.205}, "sites": [["Ca", "4a", 0, 0.0345, 0], ["Ca", "4a", 0, 0.2013, 0.3364], ["Mg", "4a", 0, 0.4022, 0.157], ["As", "4a", 0, 0.1767, 0.7513], ["As", "4a", 0, 0.4383, 0.7918]], "relaxed_in": "r²SCAN+rVV10", "starting_structure": "a calculated one, made by putting other elements into a structure from the Materials Project or the Crystallography Open Database and relaxing it with the learned potential PET-OMat"}, "ground_state": {"method": "r²SCAN+rVV10", "program": "dft", "energy_above_hull_meV_per_atom": 0, "band_gap_eV": 1.59, "magnetic_order": "none"}, "notes_on_the_results": {"notes": ["The gap with spin–orbit coupling is HSE06's, less the 0.08 eV that the coupling takes from the gap in r²SCAN on this structure."]}, "run_times": {"this_property": ["HSE06 single point with band energies (10 atoms, 48 k-points, bands at 2 k-points): 29 s on 16 vCPUs (AMD EPYC).", "r²SCAN single point, 2 runs (10 atoms): 10 s (48 k-points) and 23 s (162 k-points) on 4 vCPUs (AMD EPYC).", "r²SCAN single point with band energies, 4 runs (10 atoms, 48 k-points): from 9 s (bands at 7 k-points) to 32 s (bands at 67 k-points) on 4 vCPUs (AMD EPYC), summing to 66 s.", "r²SCAN+SOC single point with band energies (10 atoms, 48 k-points, with a search for the band edges over many further k-points): 44 s on 16 vCPUs (AMD EPYC).", "Together these used 26 vCPU-minutes.", "Of these, the runs added for a study of the band edges with spin–orbit coupling (methods run: r²SCAN, r²SCAN+SOC) used 18 vCPU-minutes.", "A calculation may also rest on runs that weren't added for it."]}}